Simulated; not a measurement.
{"formula": "LiSr2ReO6", "space_group": "Fm-3m", "property": "elastic stiffness", "method": {"name": "r²SCAN, from the stresses under strains of about 1% with the atoms relaxed, at 0 K", "program": "dft", "known_error": "In our tests of r²SCAN on semiconductors and insulators without moments, the bulk modulus was typically 6% from the measured one (167 crystals), and the shear modulus 4%, mostly too high (57)."}, "notes": ["The constants are the independent ones, in Voigt's notation.", "The first three moduli are a polycrystal's, as Hill's means of Reuss's and Voigt's bounds, and they give the sound speeds and the Debye temperature. The hydrostatic bulk modulus is a single crystal's, in the limit of zero pressure. The minimum conductivity is Cahill's estimate of what vibrations alone would carry in the same solid fully disordered, at high temperature, and isn't the crystal's.", "An elastically stable crystal can still have unstable vibrations.", "The values leave out spin–orbit coupling.", "The remaining notes are on the crystal's structure and ground state.", "A real form can lie above another if it is made at high pressure or temperature. DFT can also misrank two forms, as r²SCAN puts rutile above anatase, and hcp Co above bcc.", "The gap in r²SCAN is typically 20 to 30% too narrow, by our tests."], "caution": "The crystal's structure or ground state is in some doubt; see the notes after the results.", "values": {"bulk_modulus_GPa": 105, "shear_modulus_GPa": 60.3, "young_modulus_GPa": 152, "poisson_ratio": 0.26, "elastically_stable": true, "elastic_constants_GPa": {"C11": 164, "C12": 75.8, "C44": 74.6}, "density_g_per_cm3": 6.38, "hydrostatic_bulk_modulus_GPa": 105, "bulk_modulus_bounds_GPa": [105, 105], "shear_modulus_bounds_GPa": [58.3, 62.4], "universal_anisotropy_index": 0.35, "bulk_over_shear_modulus": 1.74, "young_moduli_along_x_y_z_GPa": [116, 116, 116], "linear_compressibilities_along_x_y_z_per_TPa": [3.17, 3.17, 3.17], "longitudinal_sound_speed_km_per_s": 5.39, "transverse_sound_speed_km_per_s": 3.07, "mean_sound_speed_km_per_s": 3.42, "debye_temperature_K": 443, "minimum_lattice_thermal_conductivity_W_per_m_K": 1.2}, "structure": {"cell": {"a": 7.848}, "sites": [["Li", "4a", 0, 0, 0], ["Sr", "8c", 0.25, 0.25, 0.25], ["Re", "4b", 0.5, 0.5, 0.5], ["O", "24e", 0.2618, 0, 0]], "relaxed_in": "r²SCAN", "starting_structure": "a calculated one from the Materials Project"}, "ground_state": {"method": "r²SCAN", "program": "dft", "energy_above_hull_meV_per_atom": 7, "magnetic_order": "none"}, "notes_on_the_results": {"notes": ["The remaining notes are on the crystal's structure and ground state.", "The crystal lies 7 meV per atom above another structure of this formula, one from the Materials Project in space group I4/m."]}, "run_times": {"this_property": ["r²SCAN relaxation in a fixed cell for the elastic constants, 2 runs (10 atoms, 6×6×6 k-mesh, 4 steps): 8 to 10 s each on 16 vCPUs (AMD EPYC)."]}}